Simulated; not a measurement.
{"formula": "CeAl2", "space_group": "Fd-3m", "property": "the elastic constants, and the bulk, shear and Young's moduli", "method": {"name": "small strains, starting from the crystal as relaxed in SCAN", "program": "VASP 6.6.1", "run_in": "SCAN", "as_run": ["VASP strained the relaxed crystal, in SCAN."], "in_general": "The cell is strained slightly along each independent direction, its atoms are relaxed, and the elastic constants are read from the stresses, in the ground state's own method and magnetic order. The moduli are Hill's means for a dense polycrystal at 0 K. They say how a perfect crystal gives at first, and nothing of when it yields or breaks. Our DFT code, VASP or ABINIT gives the forces and stresses, and our own scripts fit the constants to them. Outside our DFT code they also relax the atoms, and they correct VASP's stress for its cutoff."}, "notes": ["VASP strained the relaxed crystal, in SCAN."], "caution": "Some of these results are doubtful; see the notes after them.", "values": {"bulk_modulus_in_GPa": null, "shear_modulus_in_GPa": null, "Young's_modulus_in_GPa": null}, "structure": {"origin_choice": 2, "cell": {"a": 7.937}, "sites": [["Ce", "8a", 0.125, 0.125, 0.125], ["Al", "16d", 0.5, 0.5, 0.5]], "relaxed_in": "SCAN", "starting_structure": "a measured one from the Crystallography Open Database"}, "notes_on_the_results": {"notes": ["Stiffness: no reliable result. A strained cell lies 0.9 meV per atom lower than it would if its stress were linear in the strain, so the stresses give no reliable elastic constants. That can happen where a strain lets an open shell's orbitals or spins settle into another state, or where the crystal is near an instability.", "A linear fit to the stresses all the same gives, in GPa, C₁₁ = 120, C₁₂ = 53.0, C₄₄ = 12.1 (atoms relaxed under strains of about 2%, averaged over magnetic domains). Hill's mean of those gives a bulk modulus of 75.5 GPa and a shear modulus of 18.5 GPa. These numbers may be far off, and don't count as results."]}, "run_times": {"this_calculation": ["The learned potential PET-OMat, finite-difference Hessian to precondition DFT's relaxation, 7 runs (12 atoms): 10 to 14 s each on 4 vCPUs (Intel Xeon), summing to 80 s.", "VASP, SCAN relaxation in a fixed cell for the elastic constants, 7 runs (12 atoms, 847 k-points, spin-polarised): from 45 min (3 steps) to 5.4 h (5 steps) on 32 vCPUs, summing to 16 h.", "VASP, SCAN single point for the elastic constants (12 atoms, 847 k-points, spin-polarised): 36 min on 16 vCPUs (AMD EPYC).", "Together these used 517 vCPU-hours."]}}